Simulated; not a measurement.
{"formula": "C15H18ClNO", "space_group": "P2_1", "property": "effective masses", "method": {"name": "r²SCAN+rVV10 without spin–orbit coupling or phonons, as the bare bands' conductivity masses, averaged over each edge's carriers at 300 K", "program": "The DFT code and BoltzTraP2 26.3.1"}, "notes": ["A carrier's mass is the harmonic mean over directions.", "The distance to the next band is the least at one k-point, among the states within 0.1 eV of the edge.", "A density-of-states mass gives the effective density of states at 300 K, and can lie under the conductivity mass where a band isn't parabolic.", "The remaining notes are on the crystal's structure and ground state.", "In a crystal of molecules, the gap in r²SCAN+rVV10 was typically 35 to 45% narrower than by G₀W₀ in our tests."], "structure": {"cell": {"a": 8.491, "b": 8.92, "c": 9.264, "beta": 113.71}, "sites": [["C", "2a", 0.005, -0.0098, 0.3771], ["C", "2a", 0.0214, 0.1445, 0.4016], ["C", "2a", 0.1027, 0.7406, 0.6993], ["C", "2a", 0.1361, 0.4322, 0.7485], ["C", "2a", 0.1747, 0.6315, 0.3167], ["C", "2a", 0.1802, 0.7212, 0.1823], ["C", "2a", 0.2065, 0.0677, 0.1417], ["C", "2a", 0.2458, 0.6833, 0.8242], ["C", "2a", 0.2609, 0.529, 0.8482], ["C", "2a", 0.2601, 0, 0.018], ["C", "2a", 0.327, 0.7671, 0.1759], ["C", "2a", 0.3459, 0.6357, 0.4599], ["C", "2a", 0.3802, 0.7875, 0.9328], ["C", "2a", 0.493, 0.6052, 0.4095], ["C", "2a", 0.502, 0.7272, 0.2973], ["H", "2a", 0.1038, 0.9156, 0.4543], ["H", "2a", 0.0588, 0.7523, 0.0876], ["H", "2a", 0.0894, 0.861, 0.683], ["H", "2a", 0.0702, 0.6716, 0.3469], ["H", "2a", 0.0679, 0.0564, 0.1059], ["H", "2a", 0.1314, 0.1903, 0.4993], ["H", "2a", 0.1495, 0.3126, 0.7717], ["H", "2a", 0.1398, 0.5153, 0.278], ["H", "2a", 0.2713, 0.0164, 0.2568], ["H", "2a", 0.3445, 0.5554, 0.5486], ["H", "2a", 0.3707, 0.4844, 0.9467], ["H", "2a", 0.3643, 0.7467, 0.5155], ["H", "2a", 0.4059, 0.8775, 0.8658], ["H", "2a", 0.3839, 0.0995, 0.4887], ["H", "2a", 0.4143, 0.1917, 0.7606], ["H", "2a", 0.4382, 0.329, 0.6363], ["H", "2a", 0.4997, 0.7273, 0.9976], ["H", "2a", 0.4727, 0.496, 0.3502], ["O", "2a", 0.247, 0.0708, 0.8998], ["N", "2a", 0.3244, 0.8586, 0.0478], ["Cl", "2a", 0.2542, 0.2638, 0.1634]], "relaxed_in": "r²SCAN+rVV10", "starting_structure": "a measured one from the Crystallography Open Database"}, "values": {"electron_mass_mₑ": 5.2, "electron_masses_by_direction_mₑ": {"along c": 3.3, "along b": 4.0, "normal to the bc plane": 36}, "electron_density_of_states_mass_mₑ": 5.1, "effective_density_of_conduction_states_at_300_K_per_cm3": 2.9e+20, "conduction_bottom_at": "Γ", "distance_to_the_next_conduction_band_eV": 0.0, "hole_mass_mₑ": 12, "hole_masses_by_direction_mₑ": {"along b": 9.1, "at 7° from a": 9.5, "at 7° from the normal to the ab plane": 36}, "hole_density_of_states_mass_mₑ": 10, "effective_density_of_valence_states_at_300_K_per_cm3": 8.1e+20, "valence_top_at": "Γ", "distance_to_the_next_valence_band_eV": 0.0}, "ground_state": {"method": "r²SCAN+rVV10", "program": "dft", "energy_above_hull_meV_per_atom": 185, "magnetic_order": "none"}, "notes_on_the_results": {"notes": ["The remaining notes are on the crystal's structure and ground state.", "Its volume ends 8% smaller than in the measured structure from which it began. The calculation leaves out thermal and zero-point expansion."], "on_the_method": {"known_error": "We have no test on crystals of molecules or on bands as narrow as its electrons' and holes', whose masses depend strongly on the functional, and whose real carriers often hop as small polarons."}}, "run_times": {"this_property": ["r²SCAN+rVV10 single point with band energies, 6 runs (72 atoms, 16 k-points): from 6 s (bands at 1 k-point) to 67 s (bands at 320 k-points) on 16 vCPUs (AMD EPYC), summing to 4.1 min.", "BoltzTraP2, band interpolation and Boltzmann transport (72 atoms, 10 bands, 436 irreducible k-points): 4 s on 4 vCPUs (AMD EPYC).", "Together these used 66 vCPU-minutes."]}}